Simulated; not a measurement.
{"formula": "NbIr", "space_group": "P4/mmm", "property": "plasma frequency and Fermi velocity", "method": {"name": "r²SCAN", "program": "The DFT code and BoltzTraP2 26.3.1", "known_error": "In our tests on 28 metals, its plasma frequencies missed the measured ones by 13% in the median and were mostly too high, most of all in the magnets Fe and FeSn, at 1.7 and 2.6 times the measured."}, "notes": ["BoltzTraP2 interpolated the bands from 531 irreducible k-points. The sums over the Fermi surface are at 300 K, without spin–orbit coupling. The plasma frequency is Drude's, unscreened. All electrons are taken to have one mean free path λ, which isn't calculated. Correlations that make electrons heavier are left out."], "structure": {"cell": {"a": 2.861, "c": 3.869}, "sites": [["Nb", "1a", 0, 0, 0], ["Ir", "1d", 0.5, 0.5, 0.5]], "relaxed_in": "r²SCAN", "starting_structure": "a measured one from the Crystallography Open Database"}, "values": {"plasma_frequency_eV": 7.88, "rms_fermi_velocity_1e5_m_per_s": 7.1, "resistivity_times_mean_free_path_1e-16_ohm_m2": 5.92, "lowest_plasma_frequency_eV": 7.81, "highest_plasma_frequency_eV": 7.92, "resistivity_times_mean_free_path_along_best_axis_1e-16_ohm_m2": 5.78, "resistivity_times_mean_free_path_along_worst_axis_1e-16_ohm_m2": 6.23}, "ground_state": {"method": "r²SCAN", "program": "dft", "energy_above_hull_meV_per_atom": 0, "magnetic_order": "none"}, "notes_on_the_results": {"notes": ["The plasma frequency is 7.92 eV in the ab plane and 7.81 along c, with a root mean square of 7.88.", "The resistivity times λ is 5.78 × 10⁻¹⁶ Ω m² in the ab plane and 6.23 along c, with a harmonic mean of 5.92."]}, "run_times": {"this_property": ["r²SCAN single point with band energies, 3 runs (2 atoms, 1,372 k-points): from 5 s (bands at 220 k-points) to 6 s (bands at 320 k-points) on 4 vCPUs (Intel Xeon), summing to 17 s.", "BoltzTraP2, band interpolation and Boltzmann transport, 2 runs (2 atoms, 4 bands): 12 s (220 irreducible k-points) and 12 s (531 irreducible k-points) on 4 vCPUs (Intel Xeon).", "Together these used 2.7 vCPU-minutes."]}}